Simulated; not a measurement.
{"formula": "CrRh6In5", "space_group": "Cmmm", "property": "magnetic moments under pressure", "method": {"name": "r²SCAN, from cells of slightly less and more volume with the shape and atoms relaxed, at 0 K", "program": "dft", "known_error": "In our tests of r²SCAN on three strongly magnetic metals, the net moment's fall with pressure was within 12% of the measured one in two of them, but three times too small in YFe₂, and in 29 crystals whose d ln m/d ln V was 1 or more, another meta-GGA found no magnetic order in half, and typically differed by a factor of two in the rest."}, "notes": ["The remaining notes are on the crystal's structure and ground state.", "r²SCAN can give a metal moments that are too large, or that the real one lacks, and can choose the wrong order."], "values": {"log_moment_slope_with_log_volume": 0.5, "hydrostatic_bulk_modulus_GPa": 172}, "structure": {"cell": {"a": 4.499, "b": 13.515, "c": 6.341}, "sites": [["Cr", "2a", 0, 0, 0], ["Rh", "4l", 0, 0.5, 0.248], ["Rh", "8n", 0, 0.1664, 0.2482], ["In", "2d", 0, 0, 0.5], ["In", "4i", 0, 0.3373, 0], ["In", "4j", 0, 0.3336, 0.5]], "relaxed_in": "r²SCAN", "starting_structure": "a calculated one from the Alexandria database"}, "ground_state": {"method": "r²SCAN", "program": "dft", "energy_above_hull_meV_per_atom": 0, "magnetic_order": "antiferromagnetic"}, "notes_on_the_results": {"notes": ["With 2% less and more volume (steps of 0.02 in ln V), and the shape and atoms relaxed, in the same magnetic order, the pressure changes by +3.61 and −3.26 GPa, which is a bulk modulus of 172 GPa. Each 1% of volume changes a by 0.33%, b by 0.33% and c by 0.34%.", "The integral of the spin density's size, which is 0.37 μB per atom, changes by −1.00% when squeezed and by +1.01% when stretched, so d ln m/d ln V is 0.50."]}, "run_times": {"this_property": ["r²SCAN relaxation in a fixed cell, 8 runs (24 atoms, 288 k-points, spin-polarised): from 64 s to 97 s (both of those: 3 steps) on 16 vCPUs (Intel Xeon), summing to 11 min."]}}